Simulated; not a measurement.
{"formula": "Sc2Te", "space_group": "Pnma", "property": "Bader charges", "method": {"name": "r²SCAN, with Bader's analysis of an all-electron density by linearised augmented plane waves (LAPW), on the structure that was relaxed by PAW", "program": "The DFT code, after a first analysis in the DFT code", "known_error": "LAPW is used since a first analysis by PAW showed a very flat density between the atoms. There a small change of the density can create, remove or multiply the electrons outside the atoms, and the DFT code warns that even a small error or strain can change an atom's charge by over 1 e. We give no figure for LAPW's own error, and these values are for one functional, one volume and one k-mesh, and for its default basis. A larger basis can still change or remove a faint maximum."}, "notes": ["Sites are numbered by element in the order of the structure's list, and are given only where an element's atoms differ by 0.05 e or more.", "A Bader charge is not an oxidation state: in a salt it's usually smaller, and in an alloy it also counts how the atoms share the space.", "Our own script averages the atoms' charges, and gives any maximum of the density on a bond between two like atoms of a non-metal or metalloid to those atoms.", "Electrons between the atoms, as in an electride, count as an atom's unless the density has a maximum there.", "The values leave out spin–orbit coupling."], "values": {"mean_charges_e": {"Sc": 0.94, "Te": -1.81}, "charges_of_unlike_sites_e": {"Sc1": 0.55, "Sc2": 0.75, "Sc3": 1.0, "Sc4": 1.18, "Sc5": 0.89, "Sc6": 1.3, "Te1": -1.64, "Te2": -1.77, "Te3": -2.0}, "mean_basin_volumes_Å3": {"Sc": 16.7, "Te": 37.1}, "electrons_outside_the_atoms_per_formula_unit": 0.08}, "structure": {"cell": {"a": 20.21, "b": 3.945, "c": 10.705}, "sites": [["Sc", "4c", 0.009, 0.25, 0.1058], ["Sc", "4c", 0.1072, 0.25, 0.8402], ["Sc", "4c", 0.1643, 0.25, 0.5336], ["Sc", "4c", 0.2715, 0.25, 0.2536], ["Sc", "4c", 0.3633, 0.25, 0.5687], ["Sc", "4c", 0.4684, 0.25, 0.8796], ["Te", "4c", 0.1252, 0.25, 0.2765], ["Te", "4c", 0.235, 0.25, 0.9686], ["Te", "4c", 0.4247, 0.25, 0.1436]], "relaxed_in": "r²SCAN", "starting_structure": "a calculated one from the Materials Project"}, "ground_state": {"method": "r²SCAN", "program": "dft", "energy_above_hull_meV_per_atom": 0, "magnetic_order": "none"}, "notes_on_the_results": {"notes": ["The density has maxima away from the nuclei, whose 0.08 electrons per formula unit belong to no atom.", "Those maxima are faint: on the way to a nearby nucleus the density falls by at most 0.27%. The charges of a formula unit's atoms add up to the electrons outside the atoms, and so depend on them too.", "Without the faint maxima, the charge of one of Sc's sites would be about 0.13 e lower, by a rough estimate that shares each maximum equally among its nearest atoms.", "No other run in this record confirms LAPW's figures."]}, "run_times": {"this_property": ["r²SCAN single point with Bader charges (36 atoms, 112 k-points): 92 s on 16 vCPUs (AMD EPYC).", "r²SCAN all-electron LAPW single point with Bader charges (36 atoms, 112 k-points): 2.9 min on 16 vCPUs (Intel Xeon).", "Together these used 71 vCPU-minutes."]}}